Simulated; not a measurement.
{"formula": "Sr3Ag4Zn4", "space_group": "Immm", "property": "electric field gradients and quadrupole couplings", "method": {"name": "r²SCAN", "program": "dft", "known_error": "In our tests on 74 crystals, 83 quadrupole couplings of various elements lay typically 10% from the measured ones, and within 25% four times in five, though small ones can be far off."}, "caution": "Some of these results are doubtful; see the notes after them.", "values": {"sites": null}, "structure": {"cell": {"a": 4.347, "b": 4.536, "c": 26.951}, "sites": [["Sr", "2a", 0, 0, 0], ["Sr", "4j", 0.5, 0, 0.3504], ["Ag", "4i", 0, 0, 0.4482], ["Ag", "4j", 0.5, 0, 0.1966], ["Zn", "4i", 0, 0, 0.2508], ["Zn", "4j", 0.5, 0, 0.0995]], "relaxed_in": "r²SCAN", "starting_structure": "a calculated one from the Alexandria database"}, "ground_state": {"method": "r²SCAN", "program": "dft", "energy_above_hull_meV_per_atom": 40, "magnetic_order": "none"}, "notes_on_the_results": {"notes": ["The gradients are for atoms at rest. Vzz is the tensor's principal value of largest size, in 10²¹ V/m², and η its asymmetry. C_Q is the size of eQVzz/h, for ⁶⁷Zn, which has spin 5/2 and Q = +122 mb (Stone, IAEA, INDC(NDS)-0833, 2021). A site's number counts its element's sites in the structure's order. None is given as a value, since a gradient at Zn didn't settle.", "The gradient at Zn1 didn't settle, since its Vzz of about −0.42 changes by 0.15 on a coarser mesh of k-points.", "At Zn2, Vzz = +6.23 along a and η = 0.34, so ⁶⁷Zn has C_Q = 18.4 MHz and its highest NQR line at 5.39 MHz.", "Vzz at other sites: Sr1 −2.44, Sr2 +1.85, Ag1 +8.49, Ag2 −3.15.", "At another element's site that isn't called unsure, a coarser mesh of k-points may change the gradient by up to a quarter, or by 0.04 × 10²¹ V/m² where it is small.", "The remaining notes are on the crystal's structure and ground state.", "Another structure of this formula, one from Alexandria in space group Immm too but with its atoms arranged differently, lies 6 meV per atom below the crystal."]}, "run_times": {"this_property": ["r²SCAN single point with electric field gradients, 2 runs (11 atoms): 18 s (675 k-points) and 18 s (432 k-points) on 16 vCPUs."]}}